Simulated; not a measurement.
{"formula": "Ti6ZnSn", "space_group": "Pm-3", "property": "phonon-limited electrical resistivity", "method": {"name": "An attempt at harmonic phonons and their coupling to the electrons by linear response in r²SCAN, without spin–orbit coupling, and then at the Boltzmann equation, whose result our own script scales to the converged plasma energy", "program": "dft", "known_error": "In our tests it gave 0.35 to 1.6 times the measured resistivities of 37 compounds, and typically 0.85 times."}, "notes": ["Spin fluctuations are left out, and if they are strong here they would add to the resistivity."], "caution": "Some of these results are doubtful; see the notes after them.", "structure": {"cell": {"a": 5.149}, "sites": [["Ti", "6f", 0.244, 0, 0.5], ["Zn", "1a", 0, 0, 0], ["Sn", "1b", 0.5, 0.5, 0.5]], "relaxed_in": "r²SCAN", "starting_structure": "a calculated one from the Open Quantum Materials Database"}, "values": {"resistivity_300K_microohm_cm": null}, "ground_state": {"method": "r²SCAN", "program": "dft", "energy_above_hull_meV_per_atom": 35, "magnetic_order": "antiferromagnetic"}, "notes_on_the_results": {"notes": ["No value is given. The ground state has moments, which a run in PBEsol didn't keep, and this calculation is of the crystal without them.", "The run's numbers follow all the same. They may be far off.", "The DFT code relaxed the crystal again in r²SCAN, where its volume is 0.6% smaller. Linear response gave its harmonic phonons and their coupling to the electrons, on a mesh that stands for a supercell 15 Å wide. The electrons' smearing of 0.4 eV, with which the phonons were calculated, can hide a weak charge-density wave. For the sums over the Fermi surface, the phonons and their coupling were interpolated onto a much denser mesh.", "By the Boltzmann equation, phonons give a perfect crystal 90.1 μΩ cm at 300 K.", "Carriers, in r²SCAN: a plasma energy of 2.85 eV, 0.97 states per eV per atom at the Fermi level, and a root mean square speed of 0.23 × 10⁶ m/s. The density of states is averaged over much less than 0.1 eV, and a mean over that range differs from it.", "Scattering: λ = 0.61, and λ_tr = 0.64 with each collision counted by how much it turns the current. Half of λ_tr comes from phonons under 19.7 meV. The lifetime, by Drude's formula, is 6.67 fs.", "In μΩ cm, the resistivity is 1207 λ_tr over the square of the plasma energy in eV, times 0.95 for how fully 300 K excites the phonons, and times 1.01 for the rest: the current favours the states that scatter least, and the bands change within kT of the Fermi level. With only the temperature and the phonons' excitation changed, as in Ziman's formula, it rises by 0.369% per K at 300 K, and falls to 12.3 μΩ cm at 77 K, where that formula errs high. Half of the resistivity at 77 K comes from phonons under 17.7 meV.", "The mean free path, weighted by the current, is 1.99 nm. That is so short that a real crystal's resistivity would begin to saturate, below this value. A square wire 8 nm wide along an edge of the cubic cell would have 109 μΩ cm, if its walls scatter every electron diffusely. Wires in other directions may differ: in our two tests on cubic metals, they gave up to 7% more in NiAl, and about twice as much in ReO₃.", "By Drude's formula, the resistivity is scaled from the plasma energy on the Fermi surface's mesh to the converged one. The mean free path isn't scaled, and its change with the mesh isn't given. With an eighth of the points on the mesh for the Fermi surface, the resistivity comes out within 1%, and the wire's differs by under 1%. The full mesh's density of states is within 3% of the converged one. The phonons' own mesh wasn't refined. The phonons were calculated directly at none of the wavevectors that would double the primitive cell, so an instability there could be missed.", "The remaining notes are on the crystal's structure and ground state.", "DFT often gives a metal weak moments that the real one lacks, so this one's may not be real.", "In its magnetic order, a distortion strains the crystal by up to 0.3%, which is averaged out in the structure that is given."]}, "run_times": {"this_property": ["r²SCAN single point, 2 runs (8 atoms): 7 s (5×5×5 k-mesh) and 19 s (686 k-points) on 4 vCPUs (Intel Xeon).", "r²SCAN relaxation (8 atoms, 250 k-points, 5 steps): 24 s on 4 vCPUs (Intel Xeon).", "r²SCAN DFPT electron–phonon coupling with its ground state, Boltzmann resistivity and Eliashberg equations (8 atoms, 6×6×6 k-mesh, 3×3×3 q-mesh, 16×16×16 fine k- and q-mesh): 10 min on 60 vCPUs (Intel Xeon).", "Together these used 11 vCPU-hours."]}}